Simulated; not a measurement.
{"material": "amorphous SiO₂/largely crystalline HfO₂ with an oxide layer of 75% Be and 25% Ga", "family": "dipole layers between amorphous silica and largely crystalline hafnia", "design": {"dopant": "Ga", "codopant": "Be", "share": 75}, "added_cations_1e14_per_cm2": {"Be": 5.44, "Ga": 1.81}, "method": "Learned potentials made this structure. NEP89 quenched the two films, and PET-MAD relaxed them, and then, with every mass set to 25 u, melted the middle of the stack at 5000 K, held it at 3200 K for 4.5 ps, cooled it to 1400 K in 9 ps and then to 100 K, and relaxed it. r²SCAN at 500 eV (PAW, Γ point, dipole correction) then relaxed it for up to 12 steps, towards 0.12 eV/Å. Atoms tagged 0 stayed where the potentials put them, and those tagged 2 moved as one body. The undoped stacks' and crystalline oxides' values were calculated beforehand in the DFT code, with the same PAW files. A threshold shift is the vacuum step of a blank, which is the same stack with a layer of HfO₂, less this stack's.", "check_against_measurements": "This method missed its check: for six elements, differences between mean shifts were 0.32 V off, where 0.25 was allowed and predicting no change gives 0.44. That supports a large change's direction, and not its size. The other quantities are unchecked. No measured shift was compared for Be. No measured shift was compared for Ga.", "limits": "There is no silicon channel, gate metal or fixed charge, and the layer was put at the interface by hand. The potentials have no explicit long-range electrostatics. PET-MAD's energies favour large dipoles more than r²SCAN's do, so it probably exaggerates differences between layers. The slab's free faces can set its gap. The melt's height is fixed by an assumed volume for each oxide, which the added thickness mostly repeats.", "note": "This is one small glass. Its step scatters from glass to glass by 0.6 to 1.2 V, depending on the layer, so only the mean of many is a prediction. A state's shares are as the DFT code divides it among the atoms, and another division would give other shares.", "zero_of_the_shifts": "The blank only adds HfO₂ to HfO₂, which should shift nothing, yet its vacuum step lies 0.26 ± 0.05 V from that of the stack with no layer, for an unknown cause. So the zero of these shifts is unsure by about that much, and those from the blank were mostly more negative than the measured ones.", "threshold_shift_of_all_cells_V": {"mean": 0.144, "standard_error": 0.078, "cells": 127, "mean_from_the_stack_with_no_layer": 0.412}, "r2SCAN": {"vacuum_step_hafnia_less_silica_eV": -1.724, "slab_gap_eV": 4.166, "highest_filled_state_shares": {"O": 0.93, "Si": 0.0, "Hf": 0.05, "Be": 0.01, "Ga": 0.0}, "lowest_empty_state_shares": {"O": 0.39, "Si": 0.0, "Hf": 0.61, "Be": 0.0, "Ga": 0.0}, "threshold_shift_V": 0.131, "largest_force_left_eV_per_angstrom": 0.106, "dopants": {"Be": {"effective_coordination_number": 3.16, "oxygen_bond_angstrom": 1.579, "share_of_its_oxygens_on_Si": 0.31, "share_of_its_oxygens_on_Hf": 0.69}, "Ga": {"effective_coordination_number": 4.25, "oxygen_bond_angstrom": 1.875, "share_of_its_oxygens_on_Si": 0.25, "share_of_its_oxygens_on_Hf": 0.62}}, "Si_O_Si_bridges": 45, "oxygens_on_one_Si": 6, "O_O_bonds": 0}, "structure_from_the_learned_potentials": {"cell_angstrom": [10.5, 10.5, 27.0], "elements": "O O O Si O Si O Si O O O Si Si O Si O Si O O Si O O O Si Si O O O Si Si O Si O Si O Si O Si O Si O O Si O Si O O O O Si O O O O O O O O O O Si O Si O Si O O O O O Si O O O O O Hf O Hf Hf Hf Hf O O O O Hf O O Hf O O Hf O O Hf O O Hf O O O Hf O O O O Hf O Hf Hf O O O Hf O Hf O Hf O Hf O O Hf O O O O O O O O O O Hf Hf O Hf O Hf O O Hf O Be O O O Be O O Be O Ga O Be Ga O Be O Be", "tags": "00010110010111000001011011011100011010101001101101001010110000110101000111112111221121212222221222112111212122122211121211122221211211212212211211111111111111111", "positions_angstrom": [[5.747, 2.725, 7.384], [1.735, 3.892, 5.415], [0.318, 4.396, 7.562], [6.417, 2.808, 8.905], [6.294, 5.914, 7.244], [4.797, 3.237, 11.697], [1.55, 3.884, 9.786], [0.259, 4.372, 5.934], [9.318, 0.576, 5.154], [8.308, 5.252, 12.087], [5.131, 6.697, 5.148], [9.573, 8.81, 10.779], [0.691, 5.011, 8.995], [9.0, 9.614, 14.587], [8.843, 1.992, 5.814], [10.344, 5.91, 5.531], [7.461, 5.685, 8.346], [9.013, 8.357, 5.794], [1.593, 8.544, 7.518], [6.82, 10.301, 10.122], [6.5, 4.325, 5.193], [5.778, 9.238, 9.404], [10.066, 9.266, 12.299], [5.953, 2.95, 5.795], [1.63, 8.016, 9.039], [6.543, 7.198, 12.257], [3.918, 0.04, 8.38], [9.879, 5.251, 9.926], [9.551, 4.516, 11.329], [4.319, 8.991, 8.727], [9.634, 3.344, 5.324], [9.035, 6.769, 5.996], [1.346, 0.962, 8.186], [1.644, 3.359, 11.314], [5.107, 1.898, 12.572], [6.416, 5.857, 5.615], [0.407, 8.67, 9.876], [2.049, 9.017, 6.035], [6.916, 1.266, 9.328], [10.226, 0.905, 8.217], [7.095, 6.347, 9.774], [4.352, 7.884, 7.487], [3.193, 3.701, 6.143], [1.496, 6.404, 8.957], [7.632, 6.591, 11.283], [0.735, 9.336, 5.178], [3.088, 8.418, 9.661], [5.31, 4.58, 12.362], [9.304, 1.963, 7.383], [5.372, 0.302, 12.878], [8.743, 6.346, 7.568], [9.842, 10.011, 7.49], [0.521, 4.367, 12.162], [4.4, 3.028, 5.23], [8.28, 9.555, 10.138], [3.531, 5.275, 6.624], [5.371, 3.159, 10.13], [3.157, 3.376, 11.741], [7.236, 1.981, 5.479], [2.794, 10.474, 6.142], [9.833, 9.723, 5.89], [7.792, 6.409, 5.04], [9.862, 1.659, 11.233], [0.952, 1.925, 11.539], [3.943, 6.858, 6.25], [9.87, 0.932, 9.786], [7.516, 4.09, 8.663], [9.028, 7.36, 11.127], [2.828, 7.73, 5.437], [3.059, 2.506, 7.266], [2.815, 0.906, 7.495], [6.443, 10.434, 11.685], [2.595, 0.563, 17.303], [9.565, 4.635, 14.455], [4.148, 5.59, 15.946], [7.997, 0.037, 16.849], [0.564, 5.753, 21.529], [3.984, 7.174, 13.594], [5.942, 4.494, 16.398], [0.743, 1.584, 17.768], [2.316, 8.418, 20.425], [7.563, 5.754, 21.529], [0.694, 2.851, 16.281], [4.09, 9.867, 12.779], [7.565, 7.006, 19.946], [9.094, 1.064, 12.483], [9.314, 8.417, 20.428], [7.482, 2.942, 16.204], [7.562, 4.282, 20.142], [5.811, 3.166, 20.432], [0.563, 9.532, 20.142], [9.312, 4.606, 21.957], [7.565, 0.501, 21.535], [7.562, 1.755, 19.954], [5.865, 3.037, 18.31], [0.564, 0.501, 21.536], [5.818, 9.854, 21.957], [2.314, 4.604, 21.959], [9.369, 3.962, 16.327], [2.304, 2.922, 18.326], [7.566, 9.535, 20.138], [5.842, 8.323, 18.251], [3.997, 7.025, 17.613], [5.981, 0.013, 14.401], [5.809, 1.798, 21.908], [5.632, 0.602, 17.549], [2.312, 7.046, 21.897], [0.688, 6.98, 17.764], [5.814, 7.049, 21.899], [4.062, 5.754, 21.528], [4.092, 1.825, 17.852], [4.06, 4.28, 20.139], [9.312, 9.853, 21.96], [9.315, 1.796, 21.908], [0.152, 8.107, 14.025], [9.318, 7.828, 18.31], [5.982, 9.661, 16.205], [2.311, 1.794, 21.91], [7.465, 7.078, 17.826], [5.811, 4.608, 21.954], [2.056, 9.285, 16.307], [2.538, 5.681, 18.165], [0.178, 8.161, 16.069], [2.312, 3.163, 20.434], [0.563, 7.005, 19.944], [4.064, 7.006, 19.944], [2.316, 9.852, 21.955], [4.132, 3.165, 16.401], [9.316, 7.047, 21.901], [1.921, 4.578, 14.704], [2.227, 8.379, 18.274], [0.563, 1.754, 19.952], [0.277, 5.184, 17.107], [2.303, 7.144, 16.203], [9.312, 3.166, 20.433], [2.333, 4.305, 16.679], [4.061, 1.755, 19.952], [5.816, 8.418, 20.425], [5.715, 5.843, 17.846], [4.066, 0.501, 21.535], [4.068, 9.534, 20.141], [9.333, 2.578, 18.159], [7.435, 1.716, 17.791], [0.564, 4.281, 20.142], [0.592, 4.952, 13.843], [8.019, 5.325, 17.006], [7.204, 8.057, 15.985], [6.709, 5.392, 14.632], [9.199, 10.275, 13.164], [8.838, 7.098, 14.104], [1.061, 6.486, 13.544], [9.296, 10.132, 16.104], [4.142, 8.851, 16.294], [5.53, 6.098, 13.313], [9.08, 3.048, 10.963], [8.308, 5.606, 14.081], [2.745, 6.266, 14.59], [0.198, 0.052, 16.631], [3.438, 8.735, 13.477], [2.032, 9.046, 14.266], [8.16, 8.227, 14.816]]}, "structure_after_r2SCAN": {"cell_angstrom": [10.5, 10.5, 27.0], "elements": "O O O Si O Si O Si O O O Si Si O Si O Si O O Si O O O Si Si O O O Si Si O Si O Si O Si O Si O Si O O Si O Si O O O O Si O O O O O O O O O O Si O Si O Si O O O O O Si O O O O O Hf O Hf Hf Hf Hf O O O O Hf O O Hf O O Hf O O Hf O O Hf O O O Hf O O O O Hf O Hf Hf O O O Hf O Hf O Hf O Hf O O Hf O O O O O O O O O O Hf Hf O Hf O Hf O O Hf O Be O O O Be O O Be O Ga O Be Ga O Be O Be", "tags": "00010110010111000001011011011100011010101001101101001010110000110101000111112111221121212222221222112111212122122211121211122221211211212212211211111111111111111", "positions_angstrom": [[5.747, 2.725, 7.384], [1.735, 3.892, 5.415], [0.318, 4.396, 7.562], [6.425, 2.833, 8.875], [6.294, 5.914, 7.244], [4.846, 3.388, 11.616], [1.62, 3.896, 9.708], [0.259, 4.372, 5.934], [9.318, 0.576, 5.154], [8.372, 5.361, 11.973], [5.131, 6.697, 5.148], [9.601, 8.925, 10.603], [0.763, 5.042, 8.95], [9.066, 9.75, 14.382], [8.843, 1.992, 5.814], [10.344, 5.91, 5.531], [7.461, 5.685, 8.346], [9.013, 8.357, 5.794], [1.593, 8.544, 7.518], [6.86, 10.342, 9.996], [6.5, 4.325, 5.193], [5.799, 9.262, 9.358], [10.033, 9.506, 12.081], [5.953, 2.95, 5.795], [1.695, 8.018, 9.025], [6.672, 7.406, 12.146], [3.918, 0.04, 8.38], [9.943, 5.352, 9.836], [9.612, 4.606, 11.217], [4.339, 8.999, 8.712], [9.634, 3.344, 5.324], [9.035, 6.769, 5.996], [1.346, 0.962, 8.186], [1.709, 3.393, 11.238], [5.314, 2.115, 12.506], [6.416, 5.857, 5.615], [0.485, 8.724, 9.812], [2.049, 9.017, 6.035], [6.944, 1.302, 9.23], [10.226, 0.905, 8.217], [7.107, 6.404, 9.734], [4.352, 7.884, 7.487], [3.193, 3.701, 6.143], [1.603, 6.409, 8.918], [7.722, 6.722, 11.186], [0.735, 9.336, 5.178], [3.138, 8.421, 9.671], [5.264, 4.806, 12.18], [9.304, 1.963, 7.383], [5.518, 0.503, 12.724], [8.743, 6.346, 7.568], [9.842, 10.011, 7.49], [0.596, 4.453, 12.017], [4.4, 3.028, 5.23], [8.289, 9.564, 9.908], [3.531, 5.275, 6.624], [5.376, 3.22, 10.06], [3.207, 3.383, 11.701], [7.236, 1.981, 5.479], [2.794, 10.474, 6.142], [9.833, 9.723, 5.89], [7.792, 6.409, 5.04], [9.893, 1.76, 11.192], [0.986, 1.982, 11.492], [3.943, 6.858, 6.25], [9.882, 0.933, 9.794], [7.516, 4.09, 8.663], [9.121, 7.462, 11.002], [2.828, 7.73, 5.437], [3.059, 2.506, 7.266], [2.815, 0.906, 7.495], [6.595, 10.562, 11.567], [2.755, 0.812, 16.927], [9.706, 4.835, 14.176], [4.304, 5.835, 15.581], [8.161, 0.182, 16.638], [0.725, 6.007, 21.164], [4.075, 7.434, 13.269], [6.076, 4.676, 16.09], [0.909, 1.814, 17.413], [2.476, 8.672, 20.059], [7.724, 6.008, 21.164], [0.858, 3.065, 15.927], [4.192, 10.147, 12.549], [7.725, 7.26, 19.58], [9.094, 1.301, 12.475], [9.474, 8.671, 20.062], [7.648, 3.125, 15.858], [7.722, 4.536, 19.776], [5.971, 3.42, 20.066], [0.723, 9.786, 19.776], [9.473, 4.86, 21.591], [7.726, 0.756, 21.17], [7.722, 2.01, 19.588], [6.024, 3.28, 17.944], [0.724, 0.755, 21.17], [5.979, 10.108, 21.591], [2.474, 4.858, 21.593], [9.524, 4.149, 16.018], [2.466, 3.165, 17.967], [7.727, 9.789, 19.772], [6.001, 8.555, 17.901], [4.144, 7.247, 17.251], [6.136, 0.175, 14.209], [5.969, 2.052, 21.542], [5.783, 0.838, 17.249], [2.472, 7.3, 21.531], [0.831, 7.203, 17.419], [5.974, 7.303, 21.533], [4.223, 6.008, 21.162], [4.246, 2.063, 17.492], [4.221, 4.535, 19.773], [9.472, 10.107, 21.594], [9.476, 2.05, 21.542], [0.246, 8.322, 13.725], [9.464, 8.049, 17.95], [6.129, 9.818, 15.999], [2.472, 2.048, 21.544], [7.626, 7.251, 17.486], [5.972, 4.862, 21.588], [2.189, 9.53, 15.97], [2.695, 5.914, 17.813], [0.306, 8.412, 15.764], [2.472, 3.418, 20.068], [0.724, 7.259, 19.578], [4.224, 7.26, 19.578], [2.477, 10.106, 21.589], [4.285, 3.396, 16.039], [9.476, 7.301, 21.536], [2.059, 4.813, 14.366], [2.366, 8.616, 17.914], [0.724, 2.008, 19.586], [0.437, 5.404, 16.758], [2.425, 7.364, 15.85], [9.472, 3.42, 20.067], [2.476, 4.539, 16.33], [4.221, 2.009, 19.586], [5.977, 8.672, 20.059], [5.856, 6.064, 17.506], [4.226, 0.755, 21.169], [4.229, 9.788, 19.775], [9.499, 2.796, 17.81], [7.595, 1.919, 17.443], [0.724, 4.535, 19.776], [0.707, 5.165, 13.56], [8.182, 5.498, 16.723], [7.3, 8.191, 15.671], [6.849, 5.56, 14.355], [9.172, 10.455, 13.013], [8.975, 7.255, 13.843], [1.144, 6.7, 13.212], [9.445, 10.238, 15.88], [4.268, 9.068, 15.973], [5.596, 6.307, 13.13], [9.158, 3.146, 10.81], [8.426, 5.769, 13.792], [2.836, 6.51, 14.234], [0.346, 0.278, 16.308], [3.536, 8.973, 13.172], [2.126, 9.263, 13.931], [8.257, 8.37, 14.523]]}, "run_times": ["melt and quench of 2 cells with the learned potential PET-MAD, 64 runs (161 atoms): 1,880 to 5,848 s each on 4 vCPUs (AMD EPYC, Intel Xeon).", "r²SCAN relaxation, 127 runs (161 atoms): 128 to 845 s each on 16 vCPUs (AMD EPYC, Intel Xeon).", "HSE06 single point, 4 runs (161 atoms): 317 to 617 s each on 16 vCPUs (AMD EPYC)."]}